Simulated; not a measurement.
{"formula": "Li2ZrBr6", "space_group": "P-31m", "property": "Bader charges", "method": {"name": "r²SCAN+rVV10, with Bader's analysis of the density", "program": "our DFT code", "known_error": "In our tests on over 100 crystals, our DFT code's and VASP's mean charges of an element differed by 0.01 e in the median, and by about 0.3 e at most, in perchlorates, where our DFT code's match a calculation with all the electrons."}, "notes": ["A Bader charge is not an oxidation state: in a salt it's usually smaller, and in an alloy it also counts how the atoms share the space.", "Our own script averages the atoms' charges, and gives any maximum of the density on a bond between two like atoms of a non-metal or metalloid to those atoms.", "The remaining notes are on the crystal's structure and ground state.", "The gap of a halide in r²SCAN+rVV10 is typically 25 to 35% too narrow, by our tests."], "structure": {"cell": {"a": 6.65, "c": 6.247}, "sites": [["Li", "2c", "1/3", "2/3", 0], ["Zr", "1a", 0, 0, 0], ["Br", "6k", 0.3241, 0, 0.2428]], "relaxed_in": "r²SCAN+rVV10", "starting_structure": "a calculated one, made by putting other elements into a structure from the Materials Project or the Crystallography Open Database and relaxing it with the learned potential PET-OMat"}, "values": {"mean_charges_e": {"Li": 0.91, "Zr": 2.28, "Br": -0.68}, "mean_basin_volumes_Å3": {"Li": 3.8, "Zr": 12.6, "Br": 36.4}}, "ground_state": {"method": "r²SCAN+rVV10", "program": "our DFT code", "energy_above_hull_meV_per_atom": 0, "magnetic_order": "none"}, "run_times": {"this_property": ["Our DFT code, r²SCAN+rVV10 single point with Bader charges (9 atoms, 192 k-points): 24 s on 4 vCPUs (Intel Xeon)."]}}